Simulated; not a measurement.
{"formula": "IrSi3", "space_group": "P6_3mc", "property": "sound speeds, the Debye temperature, and rough estimates of the thermal conductivity", "method": {"name": "Christoffel's equation for sound, starting from the crystal as relaxed in revTPSS", "program": "VASP 6.6.1", "in_general": "The elastic constants, from strained cells in the ground state's own method, give the speeds and the Debye temperature. Cahill's model gives the conductivity of a glass, and Slack's formula a rough one for the crystal, with no scattering calculated and the anharmonicity guessed from Poisson's ratio. In our test on 51 measured crystals, with r²SCAN's elastic constants, Slack's was typically off by a factor of 2.6, either way. The ground state's own program gives the stresses. Our own scripts fit the elastic constants to them, and apply the published formulas."}, "values": {"longitudinal_sound_speed_of_a_polycrystal_in_km/s": null, "shear_sound_speed_of_a_polycrystal_in_km/s": null, "Debye_mean_of_the_sound_speeds_in_km/s": null, "highest_sound_speed_in_any_direction_in_km/s": null, "lowest_sound_speed_in_any_direction_in_km/s": null, "acoustic_impedance_of_a_polycrystal_in_MRayl": null, "Debye_temperature_from_the_elastic_constants_in_K": null, "least_lattice_thermal_conductivity_at_300_K_by_Cahill's_model_in_W/(m_K)": null, "lattice_thermal_conductivity_at_300_K_by_Slack's_formula_in_W/(m_K)": null}, "structure": {"cell": {"a": 4.744, "c": 6.205}, "sites": [["Ir", "2b", "1/3", "2/3", 0], ["Si", "6c", 0.1673, 0.8327, 0.3373]], "relaxed_in": "revTPSS", "starting_structure": "a calculated one from the Materials Project"}, "notes_on_the_results": {"notes": ["Sound, from the elastic constants by VASP's revTPSS: not settled. Two cells with opposite strains lie on average 5.95 meV per atom lower than they would if their stress were linear in the strain, so the stresses give no reliable elastic constants. That happens where a strain of that size tips the atoms towards another arrangement."]}, "run_times": {"this_calculation": ["The learned potential PET-OMat, finite-difference Hessian to precondition DFT's relaxation, 5 runs (8 atoms): 11 to 13 s each on 4 vCPUs (AMD EPYC), summing to 62 s.", "VASP, revTPSS relaxation in a fixed cell for the elastic constants, 3 runs (8 atoms, 2,156 k-points): from 3.4 min (2 steps) to 6.5 min (3 steps) on 16 vCPUs (AMD EPYC), summing to 14 min.", "VASP, revTPSS relaxation in a fixed cell for the elastic constants, 2 runs (8 atoms, 2,156 k-points): 23 min (9 steps) and 28 min (10 steps) on 32 vCPUs.", "VASP, revTPSS single point for the elastic constants (8 atoms, 2,156 k-points): 93 s on 16 vCPUs (AMD EPYC).", "Together these used 31 vCPU-hours."]}}